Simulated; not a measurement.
{"formula": "Zn2TiO4", "space_group": "Fd-3m", "property": "electric field gradients and quadrupole couplings", "method": {"name": "r²SCAN", "program": "dft", "known_error": "In our tests on 74 crystals, 83 quadrupole couplings of various elements lay typically 10% from the measured ones, and within 25% four times in five, though small ones can be far off."}, "notes": ["The gradients are for atoms at rest. Vzz is the tensor's principal value of largest size. A coupling is the size of eQVzz/h, for the isotope's tabulated quadrupole moment Q (Stone, IAEA, INDC(NDS)-0833, 2021).", "The remaining notes are on the crystal's structure and ground state.", "In a wide-gap oxide of Ti, V, Nb, Ta, Mo or W, the gap in r²SCAN is typically 0 to 15% below the measured edge of absorption, by our tests."], "caution": "The crystal's structure or ground state is in some doubt; see the notes after the results.", "structure": {"origin_choice": 2, "cell": {"a": 8.436}, "sites": [["Zn", "16c", 0, 0, 0], ["Ti", "8b", 0.375, 0.375, 0.375], ["O", "32e", 0.2491, 0.2491, 0.2491]], "relaxed_in": "r²SCAN", "starting_structure": "a calculated one from the Open Quantum Materials Database"}, "values": {"sites": {"Zn": {"Vzz_1e21_V_per_m2": 1.32, "asymmetry": 0.0, "Vzz_axis": "along ⟨111⟩", "isotope": "67Zn", "quadrupole_coupling_size_MHz": 3.89, "highest_NQR_line_MHz": 1.17}, "Ti": {"Vzz_1e21_V_per_m2": 0.0}, "O": {"Vzz_1e21_V_per_m2": 2.13, "asymmetry": 0.0, "isotope": "17O", "quadrupole_coupling_size_MHz": 1.32, "highest_NQR_line_MHz": 0.395}}}, "ground_state": {"method": "r²SCAN", "program": "dft", "energy_above_hull_meV_per_atom": 52, "magnetic_order": "none"}, "notes_on_the_results": {"notes": ["Among the atoms of Zn, Vzz lies along 4 different directions.", "The remaining notes are on the crystal's structure and ground state.", "Another structure of this formula, a measured one (COD 1544334) in space group P4_322, lies 39 meV per atom below the crystal."]}, "run_times": {"this_property": ["r²SCAN single point with electric field gradients (14 atoms, 7×7×7 k-mesh): 9 s on 4 vCPUs (AMD EPYC)."]}}